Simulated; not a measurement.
{"formula": "Sr2YTaO6", "space_group": "P2_1/c", "property": "spin–orbit splittings at the band edges", "method": {"name": "r²SCAN with spin–orbit coupling", "program": "dft", "known_error": "In our tests on 11 semiconductors with no atom heavier than tellurium, r²SCAN's split-off energies were typically 5% under the measured ones (in Carrier and Wei, arXiv:cond-mat/0403409), while its gaps are usually too narrow, and its spin splittings have had only one test against measurement (Sakano et al., arXiv:1205.3005)."}, "notes": ["The bands, and so the gap, were made self-consistent with spin–orbit coupling, with no atom moved.", "The crystal has an inversion, which with time reversal keeps every level twofold, so no band's spins are split.", "Coordinates of k are in the reciprocal axes of the conventional cell.", "The remaining notes are on the crystal's structure and ground state.", "In a wide-gap oxide of Ti, V, Nb, Ta, Mo or W, the gap in r²SCAN is typically 0 to 15% below the measured edge of absorption, by our tests."], "values": {"r²SCAN_gap_without_the_coupling_eV": 4.43, "r²SCAN_gap_with_the_coupling_eV": 4.38, "valence_top_at": "near k = (0.16, 0, −0.03)", "conduction_bottom_at": "Γ", "valence_spin_splitting_meV": 0, "valence_spin_splitting_coefficient_α_eV_Å": 0, "conduction_spin_splitting_meV": 0, "conduction_spin_splitting_coefficient_α_eV_Å": 0}, "measured": ["Measured: band gap 4.7 eV (powder, diffuse reflectance).", "Measured: optical gap 4.7 eV (at room temperature, from the onset of optical absorption)."], "structure": {"cell": {"a": 5.808, "b": 5.884, "c": 10.07, "beta": 125.02}, "sites": [["Sr", "4e", 0.258, 0.0363, 0.7496], ["Y", "2a", 0, 0, 0], ["Ta", "2d", 0.5, 0, 0.5], ["O", "4e", 0.1848, 0.0238, 0.2655], ["O", "4e", 0.2676, 0.6973, 0.041], ["O", "4e", 0.3502, 0.226, 0.0447]], "relaxed_in": "r²SCAN", "starting_structure": "a measured one from the Crystallography Open Database"}, "ground_state": {"method": "r²SCAN", "program": "dft", "energy_above_hull_meV_per_atom": 0, "magnetic_order": "none"}, "notes_on_the_results": {"notes": ["Without the coupling, neither edge is a threefold level that lies clear of the other bands, so no split-off energy is given."]}, "run_times": {"this_property": ["r²SCAN+SOC single point with band energies (20 atoms, 36 k-points, with a search for the band edges): 11 min on 16 vCPUs (AMD EPYC)."]}}